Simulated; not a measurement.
{"formula": "Bi4Po2O9Br2", "space_group": "P4mm", "property": "spin–orbit splittings at the band edges", "method": {"name": "r²SCAN with spin–orbit coupling", "program": "dft", "known_error": "In our tests on 11 semiconductors with no atom heavier than tellurium, r²SCAN's split-off energies were typically 5% under the measured ones (in Carrier and Wei, arXiv:cond-mat/0403409), while its gaps are usually too narrow, and its spin splittings have had only one test against measurement (Sakano et al., arXiv:1205.3005)."}, "notes": ["The bands, and so the gap, were made self-consistent with spin–orbit coupling, with no atom moved.", "Coordinates of k are in the reciprocal axes of the conventional cell.", "The remaining notes are on the crystal's structure and ground state.", "Nearly all the compounds of Po from which the hull is built are copies of like elements' compounds, so a missing competing phase is likelier than usual.", "Without spin–orbit coupling, the gap in r²SCAN+rVV10 of a compound of Pb, Bi or Po can be far wider than the real one, as it is in PbTe and Bi₂Te₃.", "With spin–orbit coupling a gap in r²SCAN+rVV10 is usually too narrow, so it needn't be nearer the real one than the gap without."], "structure": {"cell": {"a": 5.612, "c": 9.194}, "sites": [["Bi", "1a", 0, 0, 0], ["Bi", "1b", 0.5, 0.5, 0.0264], ["Bi", "2c", 0.5, 0, 0.7521], ["Po", "1a", 0, 0, 0.5045], ["Po", "1b", 0.5, 0.5, 0.4507], ["O", "1a", 0, 0, 0.7211], ["O", "4d", 0.261, 0.261, 0.9014], ["O", "4d", 0.2689, 0.2689, 0.5618], ["Br", "2c", 0.5, 0, 0.236]], "relaxed_in": "r²SCAN+rVV10", "starting_structure": "a guess, made by putting other elements into another crystal's structure, with its cell estimated from like compounds, by learned potentials and a fit to DFT's volumes"}, "values": {"r²SCAN_gap_without_the_coupling_eV": 2.18, "r²SCAN_gap_with_the_coupling_eV": 1.97, "valence_top_at": "near k = (0.32, 0.32, 0)", "conduction_bottom_at": "Γ", "valence_spin_splitting_meV": 1, "conduction_spin_splitting_meV": 1, "conduction_spin_splitting_coefficient_α_eV_Å": 0.12}, "ground_state": {"method": "r²SCAN+rVV10", "program": "dft", "energy_above_hull_meV_per_atom": 27, "magnetic_order": "none"}, "notes_on_the_results": {"notes": ["Without the coupling, neither edge is a threefold level that lies clear of the other bands, so no split-off energy is given.", "Spins at the valence edge: the band's two branches lie 1.0 meV apart. The edge is a valley away from the k-points at which time reversal makes them meet, so it has no linear coefficient.", "Spins at the conduction edge: the band's two branches lie within 1 meV of each other. Near Γ they part by 2αk, with a linear coefficient α of 0.12 eV Å across [0 0 1] and next to nothing along it. The spins circle round the point at right angles to k, in Rashba's pattern. Their component along any one axis makes up at most 50% of their squared length, with each direction of k weighted by its splitting squared. Rashba's pattern makes up 100% of the spins' squared length, with the same weights."]}, "run_times": {"this_property": ["r²SCAN single point, 2 runs (17 atoms): 24 s (36 k-points) and 45 s (128 k-points) on 4 vCPUs (Intel Xeon).", "r²SCAN single point with band energies, 4 runs (17 atoms, 36 k-points): from 42 s (bands at 15 k-points) to 72 s (bands at 34 k-points) on 4 vCPUs (Intel Xeon), summing to 3.6 min.", "r²SCAN+SOC single point with band energies (17 atoms, 36 k-points, with a search for the band edges over many further k-points): 12 min on 16 vCPUs (Intel Xeon).", "Together these used 3.5 vCPU-hours."]}}